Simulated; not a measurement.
{"formula": "CsRb2OsO4", "space_group": "I-4m2", "property": "electric field gradients and quadrupole couplings", "method": {"name": "r²SCAN", "program": "dft", "known_error": "These runs use the DFT code's usual PAW data, as the ground state did."}, "notes": ["The gradients are for atoms at rest. Vzz is the tensor's principal value of largest size. A coupling is the size of eQVzz/h, for the isotope's tabulated quadrupole moment Q (Stone, IAEA, INDC(NDS)-0833, 2021). A site's number counts its element's sites in the structure's order.", "Spin–orbit coupling is left out, which can move the gradients at and beside Os. In our tests it moved some heavy elements' by next to nothing, and Bi's in Bi₂Se₃ by over half.", "We haven't compared a gradient at Os with measurement, so the known error doesn't cover it.", "The gradient at Os depends on how its open d shell is filled, which spin–orbit coupling, left out here, can change. In our tests on four salts of Fe with nearly degenerate d orbitals, the splittings were mostly 1.6 to 3 times too large.", "The remaining notes are on the crystal's structure and ground state.", "The magnetic orders were compared without spin–orbit coupling, which is strong on Os, and can change which is lowest.", "r²SCAN can choose the wrong magnetic order, or give one to a crystal that really has none."], "caution": "The crystal's structure or ground state is in some doubt; see the notes after the results.", "values": {"sites": {"Cs": {"Vzz_1e21_V_per_m2": 4.84, "asymmetry": 0.67, "isotope": "133Cs", "quadrupole_coupling_size_MHz": 0.401, "highest_NQR_line_MHz": 0.082}, "Rb1": {"Vzz_1e21_V_per_m2": 2.61, "asymmetry": 0.55, "isotope": "87Rb", "quadrupole_coupling_size_MHz": 8.41, "highest_NQR_line_MHz": 4.41}, "Rb2": {"Vzz_1e21_V_per_m2": 8.16, "asymmetry": 0.38, "isotope": "87Rb", "quadrupole_coupling_size_MHz": 26.3, "highest_NQR_line_MHz": 13.5}, "Os": {"Vzz_1e21_V_per_m2": 64.5, "asymmetry": 0.4, "Vzz_axis": "along c", "isotope": "189Os", "quadrupole_coupling_size_MHz": 1340, "highest_NQR_line_MHz": 688}, "O": {"Vzz_1e21_V_per_m2": 10.1, "asymmetry": 0.19, "isotope": "17O", "quadrupole_coupling_size_MHz": 6.22, "highest_NQR_line_MHz": 1.85}}}, "structure": {"cell": {"a": 6.616, "c": 7.753}, "sites": [["Cs", "2a", 0, 0, 0], ["Rb", "2b", 0, 0, 0.5], ["Rb", "2c", 0, 0.5, 0.25], ["Os", "2d", 0, 0.5, 0.75], ["O", "8h", 0.3035, 0.8035, 0.25]], "relaxed_in": "r²SCAN", "starting_structure": "a calculated one from the Alexandria database"}, "ground_state": {"method": "r²SCAN", "program": "dft", "energy_above_hull_meV_per_atom": 6, "magnetic_order": "antiferromagnetic", "kind_of_order_is_decided_in_this_method": false}, "notes_on_the_results": {"notes": ["By Löwdin's projections in the DFT code, Os's d orbitals hold 5.86 electrons, and dxy + dx²−y² − (dxz + dyz)/2 − dz² is −0.95, with z along the axis of Vzz. These counts move charge from anions to cations, so they compare only between sites with like neighbours, and to about 0.03 electron. A positive imbalance makes Vzz more positive, but uneven p orbitals, which aren't counted, often outweigh it.", "The gradients are those of the magnetic state, whose order, uneven filling of the orbitals or slight distortion can give a site a gradient or an asymmetry that the structure's symmetry forbids. Where it makes a site's atoms differ, the largest is given. Vzz runs from −2.6 to +10.1 at O. An NQR line leaves out the hyperfine field of that order, which would split it.", "The remaining notes are on the crystal's structure and ground state.", "The magnetic order is undecided, since the lowest states are too close to rank with confidence.", "The gap depends on the order: in r²SCAN and on the same k-points, another state, with a net moment of 1.0 μB per formula unit, has a gap that is 0.12 eV narrower.", "A distortion to a lower symmetry strains the crystal by up to 0.8% and shifts atoms by up to 0.03 Å, which is averaged out in the structure that is given.", "Without a U, the gap in r²SCAN of a compound with moments on an open d shell can be several times too narrow."]}, "run_times": {"this_property": ["r²SCAN single point with electric field gradients (16 atoms, 108 k-points, spin-polarised): 43 s on 4 vCPUs (Intel Xeon).", "r²SCAN single point (16 atoms, 108 k-points, spin-polarised): 38 s on 16 vCPUs (AMD EPYC).", "Together these used 13 vCPU-minutes."]}}